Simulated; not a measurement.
{"formula": "Ag9In4", "space_group": "P-43m", "property": "electric field gradients and quadrupole couplings", "method": {"name": "r²SCAN", "program": "dft", "known_error": "In our tests on 74 crystals, 83 quadrupole couplings of various elements lay typically 10% from the measured ones, and within 25% four times in five, though small ones can be far off."}, "notes": ["The gradients are for atoms at rest. Vzz is the tensor's principal value of largest size. A coupling is the size of eQVzz/h, for the isotope's tabulated quadrupole moment Q (Stone, IAEA, INDC(NDS)-0833, 2021). A site's number counts its element's sites in the structure's order.", "Spin–orbit coupling is left out, which can move the gradients at and beside In. In our tests it moved some heavy elements' by next to nothing, and Bi's in Bi₂Se₃ by over half."], "values": {"sites": {"Ag1": {"Vzz_1e21_V_per_m2": 3.69, "asymmetry": 0.0}, "Ag2": {"Vzz_1e21_V_per_m2": 3.66, "asymmetry": 0.0}, "Ag3": {"Vzz_1e21_V_per_m2": 1.37, "asymmetry": 0.0}, "Ag4": {"Vzz_1e21_V_per_m2": 4.03, "asymmetry": 0.36}, "Ag5": {"Vzz_1e21_V_per_m2": 2.72, "asymmetry": 0.4}, "Ag6": {"Vzz_1e21_V_per_m2": -4.44, "asymmetry": 0.56}, "In1": {"Vzz_1e21_V_per_m2": 7.75, "asymmetry": 0.0, "Vzz_axis": "along ⟨111⟩", "isotope": "115In", "quadrupole_coupling_size_MHz": 145, "highest_NQR_line_MHz": 24.1}, "In2": {"Vzz_1e21_V_per_m2": -8.96, "asymmetry": 0.41, "Vzz_axis": "towards a neighbouring Ag", "isotope": "115In", "quadrupole_coupling_size_MHz": 167, "highest_NQR_line_MHz": 27.5}}}, "structure": {"cell": {"a": 9.927}, "sites": [["Ag", "4e", 0.1049, 0.1049, 0.1049], ["Ag", "4e", 0.3292, 0.3292, 0.3292], ["Ag", "4e", 0.8256, 0.8256, 0.8256], ["Ag", "6f", 0.3563, 0, 0], ["Ag", "6g", 0.1431, 0.5, 0.5], ["Ag", "12i", 0.1831, 0.1831, 0.5302], ["In", "4e", 0.6213, 0.6213, 0.6213], ["In", "12i", 0.31, 0.31, 0.0344]], "relaxed_in": "r²SCAN", "starting_structure": "a measured one from the Crystallography Open Database"}, "ground_state": {"method": "r²SCAN", "program": "dft", "energy_above_hull_meV_per_atom": 0, "magnetic_order": "none"}, "notes_on_the_results": {"notes": ["By Löwdin's projections, In1's p orbital along the axis of Vzz holds 0.73 electrons, and the two across it 0.90 each on average; In2's p orbital along the axis of Vzz holds 0.97 electrons, and the two across it 0.81 each on average. These counts move charge from anions to cations, so they compare only between sites with like neighbours, and to about 0.03 electron. In our tests an imbalance of under 0.2 electron followed the gradient poorly.", "At Ag1, Ag2, Ag3, Ag4, Ag5 and Ag6, a coarser mesh of k-points may change the gradient by up to a quarter, or by 0.04 × 10²¹ V/m² where it is small."]}, "run_times": {"this_property": ["r²SCAN single point with electric field gradients, 2 runs (52 atoms): 51 s (54 k-points) and 85 s (108 k-points) on 16 vCPUs.", "r²SCAN single point (52 atoms, 5×5×5 k-mesh): 3.2 min on 16 vCPUs (Intel Xeon).", "Together these used 88 vCPU-minutes."]}}